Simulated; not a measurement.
{"formula": "ZrRuIrZn", "space_group": "Pmmm", "property": "relaxed structure and formation energy", "method": {"name": "r²SCAN", "program": "dft", "known_error": "On alloys and other crystals with few anions or none in our tests, it missed measured formation enthalpies by 0.05 eV per atom and volumes by 1.5% on average. Its competing phases and elements may have used any of our builds. Put on one zero, their energies agreed within 0.13 meV per atom in nine of ten, but about one magnetic run in fifty ended in another state."}, "notes": ["The values with spin–orbit coupling rest on a further run, with no atom moved. All the others leave it out.", "The hull is built from a list of measured and predicted phases of these elements, in the same method. Most of those were relaxed by a learned potential and then loosely by DFT, which in a few left the potential's cell as it was.", "In our tests the cohesive energies of 22 transition metals missed by 0.4 eV per atom on average, and a compound carries its elements' errors in proportion.", "The states at the Fermi level are averaged over about 0.1 eV.", "Our list of phases has no other structure of this formula, so none was compared."], "values": {"formation_energy_eV_per_atom": -0.551, "energy_above_hull_meV_per_atom": 57, "cohesive_energy_eV_per_atom": 5.7, "band_gap_eV": 0.0, "states_at_fermi_level_per_eV_per_atom": 0.57, "unenhanced_sommerfeld_coefficient_mJ_per_K2_per_mol_of_atoms": 1.35, "density_g_per_cm3": 12.17, "volume_Å3_per_atom": 15.35, "magnetic_order": "none", "formation_energy_with_spin_orbit_eV_per_atom": -0.543, "band_gap_with_spin_orbit_eV": 0.0, "states_at_fermi_level_with_spin_orbit_per_eV_per_atom": 0.59, "dimensions_of_bonding": 3, "is_polar": false, "nearest_neighbours_Å": {"Ir–Zn": 2.71, "Zr–Ru": 2.71}, "neighbours": {"Zr": "4 Ru at 2.71 Å, 4 Ir at 2.73 Å, 4 Zn at 3.00 Å and 2 Zr at 3.40 Å", "Ru": "4 Zr at 2.71 Å, 4 Zn at 2.73 Å and 4 Ir at 3.00 Å", "Ir": "4 Zn at 2.71 Å, 4 Zr at 2.73 Å and 4 Ru at 3.00 Å", "Zn": "4 Ir at 2.71 Å, 4 Ru at 2.73 Å and 4 Zr at 3.00 Å"}, "shortest_distances_of_other_pairs_Å": {"Ru–Ru": 3.4, "Ir–Ir": 3.4, "Zn–Zn": 3.4}, "lowest_mixture_of_other_formulas": [{"formula": "ZrIrZn", "space_group": "Cmcm", "share_of_atoms": 0.75, "formation_energy_eV_per_atom": -0.81, "structure_is_from": "Alexandria"}, {"formula": "Ru", "share_of_atoms": 0.25}], "energy_above_that_mixture_meV_per_atom": 57}, "structure": {"cell": {"a": 3.401, "b": 4.223, "c": 4.275}, "sites": [["Zr", "1a", 0, 0, 0], ["Ru", "1f", 0.5, 0.5, 0], ["Ir", "1d", 0.5, 0, 0.5], ["Zn", "1g", 0, 0.5, 0.5]], "relaxed_in": "r²SCAN", "before_relaxation": {"source": "a calculated one from the Alexandria database", "space_group": "Pmmm", "cell": {"a": 3.531, "b": 4.204, "c": 4.251}, "sites": [["Zr", "1a", 0, 0, 0], ["Ru", "1f", 0.5, 0.5, 0], ["Ir", "1d", 0.5, 0, 0.5], ["Zn", "1g", 0, 0.5, 0.5]]}}, "notes_on_the_results": {"notes": ["DFT reaches this structure both by itself and after a learned potential has taken the relaxation's first steps. No distortion of lower symmetry was looked for, except any that an order of spins or orbitals brings, so the crystal may be unstable against one.", "The formation energy is relative to ω-Zr (lower in r²SCAN than its usual form), hcp Ru, fcc Ir and hcp Zn.", "No lower state came from starting with parallel or opposed spins."]}, "run_times": {"relaxation_and_ground_state": ["The learned potential PET-MAD, first guess at the structure, which DFT may not use (4 atoms): 13 s on 4 vCPUs (Intel Xeon).", "r²SCAN single point, 13 runs: from 7 s (4 atoms, 490 k-points, light settings) to 23 s (8 atoms, 252 k-points, spin-polarised, light settings) on 4 vCPUs (Intel Xeon), summing to 3.1 min.", "r²SCAN relaxation, 2 runs (4 atoms): 9 s (240 k-points, 4 steps) and 15 s (576 k-points, 5 steps) on 4 vCPUs (Intel Xeon).", "r²SCAN relaxation (4 atoms, 3,388 k-points, 5 steps): 17 s on 16 vCPUs (Intel Xeon).", "r²SCAN single point with band energies (4 atoms, 756 k-points, bands at 534 k-points): 19 s on 4 vCPUs (Intel Xeon).", "r²SCAN single point with density of states (4 atoms, 2,662 k-points): 41 s on 4 vCPUs (Intel Xeon).", "r²SCAN+SOC single point with density of states (4 atoms, 2,662 k-points): 42 s on 16 vCPUs (Intel Xeon).", "Together these used 35 vCPU-minutes."]}}